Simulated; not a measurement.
{"formula": "Ce(CO3)2", "space_group": "I-42d", "property": "orbital make-up of the electronic states", "method": {"name": "r²SCAN, with Löwdin's projections of the states", "program": "our DFT code", "known_error": "In our tests on 61 crystals, our DFT code and VASP agreed within 0.05 eV on a centre and 1 point on a share nine times in ten, but another choice of orbitals often changes a share by 10 to 60% of itself, and typically moves a centre by 0.1 eV, or by 0.3 for an early metal's d and 0.7 for a metal's p."}, "notes": ["Our DFT code projects the states on free atoms' orbitals, made orthogonal by Löwdin's method, and our own script averages over energy, so counts and shares are approximate.", "A shell's centre is the mean energy of the middle 80% of its filled states, over all its element's atoms, and its marks are the means around their 10% and 90% points. Its count includes its share of the bonds, so a formally empty shell has one too.", "What a shell has below the lowest energy that is counted, as in the 2s bands of N, O and F, is left out, so its count can be short.", "Energies are from the valence-band top, and states are counted down to −12 eV. A shell may have gaps between its marks, so its centre is a mean and needn't be a level. Weight in a distant band can pull a mark far out, and the centre too.", "The shares of the highest filled and the lowest empty state are means over any states that are degenerate with them. Those within 0.3 eV can differ, since a flatter band nearby can outweigh that state.", "The rest of the states lies in shells that aren't named, such as most elements' outer s, or in no orbital, as between the atoms. Most metals' empty p shells aren't projected on, so their neighbours' counts and shares take in part of that weight.", "The d shell of Ce is wide enough to take in part of the neighbours' states, so its weight in the filled states can be too high.", "These states are calculated without spin–orbit coupling, which would split Ce 4f.", "The remaining notes are on the crystal's structure and ground state.", "The gap in r²SCAN is typically 20 to 30% too narrow, by our tests."], "values": {"filled_shells": {"Ce 5d": {"electrons_per_atom": 1.4, "centre_eV": -4.57, "lower_mark_eV": -7.9, "upper_mark_eV": -1.2}, "Ce 4f": {"electrons_per_atom": 0.9, "centre_eV": -1.41, "lower_mark_eV": -5.1, "upper_mark_eV": -0.2}, "C 2p": {"electrons_per_atom": 1.3, "centre_eV": -5.71, "lower_mark_eV": -6.6, "upper_mark_eV": -4.9}, "O 2p": {"electrons_per_atom": 4.6, "centre_eV": -2.94, "lower_mark_eV": -6.9, "upper_mark_eV": -0.5}}, "shares_within_0.3_eV_of_the_valence_band_top_percent": {"O 2p": 91, "Ce 4f": 6, "Ce 5d": 2, "the rest": 1}, "shares_within_0.3_eV_of_the_conduction_band_bottom_percent": {"Ce 4f": 94, "O 2p": 5, "the rest": 1}, "shares_of_the_highest_filled_state_percent": {"O 2p": 91, "Ce 4f": 8, "the rest": 1}, "shares_of_the_lowest_empty_state_percent": {"Ce 4f": 98, "O 2p": 1, "the rest": 1}}, "structure": {"cell": {"a": 7.997, "c": 6.542}, "sites": [["Ce", "4a", 0, 0, 0], ["C", "8d", 0.317, 0.25, 0.125], ["O", "8d", 0.1554, 0.25, 0.125], ["O", "16e", 0.1051, 0.1378, 0.7238]], "relaxed_in": "r²SCAN", "starting_structure": "a calculated one from the Alexandria database"}, "ground_state": {"method": "r²SCAN", "program": "our DFT code", "energy_above_hull_meV_per_atom": 0, "magnetic_order": "none"}, "run_times": {"this_property": ["Our DFT code, r²SCAN single point with density of states (18 atoms, 5×5×5 k-mesh, 11×11×11 k-mesh for the density of states): 24 s on 16 vCPUs (AMD EPYC)."]}}